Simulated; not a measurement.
{"formula": "FeNF2", "space_group": "C2/m", "property": "dielectric response", "method": {"name": "r²SCAN+U+rVV10 (U = 2.5 eV on Fe) finite displacements for the vibrations and the Born charges, by forces and Berry phases, and HSE06 perturbation theory for the electronic permittivity, at 0 K, in its magnetic order and averaged over that order's domains", "program": "dft", "known_error": "In our tests of this method on magnetic insulators in which HSE06 gave a value, most of them with a U, the electronic permittivity was typically 5% from the measured one (12 crystals, whose mean errors reached 10%), and the static one typically 7% (15, many measured at room temperature, whose mean errors reached 21%), but no tested crystal was made of layers or chains."}, "notes": ["Perturbation theory here doesn't take r²SCAN with spin, so the electronic permittivity is HSE06's, on the same structure.", "The indices and the reflectance, at normal incidence, hold well below the gap and above the vibrations, and the polarisability is by Clausius and Mossotti's relation. A single permittivity is a mean over directions, and the single index and the reflectance follow from the mean electronic permittivity. The principal indices are listed lowest first, and the birefringence is their spread.", "Tensors have x along a and y in the plane of a and b, and a Born tensor is that of the atom at its site's listed position, with a row for each direction of the field. An element's sites are numbered in the structure's order.", "The listed frequencies are harmonic, at Γ and transverse, with each degenerate set given once. Stability away from Γ wasn't calculated.", "The remaining notes are on the crystal's structure and ground state.", "In our tests on five chlorides and bromides, the gap in r²SCAN with a U was up to 1.5 eV too narrow. We have tested no fluoride, whose gap may be several eV too narrow.", "r²SCAN+U+rVV10 can choose the wrong magnetic order, or give one to a crystal that really has none."], "caution": "Some of these results are doubtful; see the notes after them.", "structure": {"cell": {"a": 14.122, "b": 3.335, "c": 5.456, "beta": 91.78}, "sites": [["Fe", "4i", 0.2478, 0, 0.2506], ["N", "4i", 0.0101, 0, 0.0976], ["F", "4i", 0.1842, 0, 0.5742], ["F", "4i", 0.3163, 0, 0.9323]], "relaxed_in": "r²SCAN+U+rVV10 (U = 2.5 eV on Fe)", "starting_structure": "a calculated one from the Alexandria database"}, "values": {"static_permittivity": 3.47, "electronic_permittivity": 1.94, "ionic_permittivity": 1.53, "refractive_index": 1.39, "principal_refractive_indices": [1.33, 1.407, 1.437], "birefringence": 0.107, "reflectance_below_the_gap": 0.027, "electronic_polarisability_Å3_per_formula_unit": 3.65, "static_permittivity_tensor": [[2.24, 0, 0.09], [0, 4.19, 0], [0.09, 0, 3.99]], "electronic_permittivity_tensor": [[1.77, 0, 0.03], [0, 1.98, 0], [0.03, 0, 2.06]], "born_charges_e": [{"site": "Fe", "mean": 2.08, "tensor": [[1.3, 0, -0.11], [0, 2.37, 0], [-0.15, 0, 2.58]]}, {"site": "N", "mean": 0.0, "tensor": [[-0.01, 0, -0.01], [0, 0.01, 0], [-0.01, 0, 0]]}, {"site": "F1", "mean": -1.04, "tensor": [[-0.6, 0, 0.05], [0, -1.18, 0], [0.1, 0, -1.33]]}, {"site": "F2", "mean": -1.05, "tensor": [[-0.69, 0, 0.08], [0, -1.21, 0], [0.06, 0, -1.25]]}], "infrared_active_frequencies_cm-1": [27, 61, 101, 225, 268, 295, 316, 393, 413], "permittivity_that_each_adds": [0.01, 0.0, 0.01, 0.0, 0.0, 0.73, 0.48, 0.29, 0.01], "other_optical_frequencies_cm-1": [69, 76, 99, 159, 239, 241, 268, 310, 353, 365, 429, 2406], "highest_polar_longitudinal_frequency_cm-1": 497}, "ground_state": {"method": "r²SCAN+U+rVV10", "program": "dft", "energy_above_hull_meV_per_atom": 99, "magnetic_order": "ferromagnetic", "kind_of_order_is_decided_in_this_method": false}, "notes_on_the_results": {"notes": ["Light that passes straight through the layers has indices of 1.407 and 1.435, which differ by 0.028.", "For a field straight across the layers the static permittivity is 2.25. Of the 1.53 that the ions add to the mean permittivity, 0.73 comes from the vibration at 295 cm⁻¹ (kinetic energy 60% F and 40% Fe), 0.48 from that at 316 cm⁻¹ (60% F and 40% Fe) and 0.29 from that at 393 cm⁻¹ (61% F and 39% Fe). The polar vibrations' mean frequency, weighted by what each adds and taken over inverse squares, is 316 cm⁻¹. That leaves out those under 295 cm⁻¹, which together add only 0.02.", "The lowest optical vibration's kinetic energy is 87% N, and the highest one's 100% N.", "The lowest vibration at Γ, at 27 cm⁻¹, is too near zero to tell whether the crystal would distort.", "The structure's symmetry forbids piezoelectricity.", "For comparison, the crystal was relaxed again and calculated wholly in PBEsol, with a U of 3.5 eV on Fe, without dispersion forces. Its volume there is 18.9% larger. Its gap on the k-mesh is then 3.19 eV. That gives a mean electronic permittivity of 1.89 and a static one of 3.37, with the lowest vibration at 27 cm⁻¹. That relaxation, and any run in PBEsol with phonons or Berry phases, count in this record's times, but not in its values.", "The remaining notes are on the crystal's structure and ground state.", "The crystal's relaxation moved far from the starting structure.", "The crystal's relaxation began in space group P-1 with 8 atoms in the primitive cell, and ended within 0.03 Å of the higher symmetry of space group C2/m.", "The magnetic order is undecided, since the lowest states are too close to rank with confidence."]}, "run_times": {"this_property": ["r²SCAN+U+rVV10 finite-difference Γ-point phonons with their ground state (8 atoms, 84 k-points, spin-polarised): 12 min on 16 vCPUs (AMD EPYC).", "r²SCAN+U+rVV10 single point with Berry-phase polarisation, 25 runs (8 atoms, 140 k-points, spin-polarised): 10 to 23 s each on 16 vCPUs (AMD EPYC), summing to 6.2 min.", "HSE06 single point (8 atoms, 20 k-points, spin-polarised): 6.6 min on 16 vCPUs (AMD EPYC).", "HSE06 DFPT permittivity and Born charges with their ground state (8 atoms, 20 k-points, further k-points of its own for the field's response, spin-polarised): 98 s on 16 vCPUs (AMD EPYC).", "PBEsol+U single point, 4 runs (8 atoms, spin-polarised): from 8 s (36 k-points, light settings) to 14 s (84 k-points) on 4 vCPUs (AMD EPYC), summing to 42 s.", "PBEsol+U search for the lowest filling of the orbitals, 2 runs (8 atoms, 20 k-points, spin-polarised, light settings): 6 to 21 s each on 4 vCPUs (AMD EPYC).", "PBEsol+U relaxation, 3 runs (8 atoms, spin-polarised): from 10 s (80 k-points, 2 steps) to 23 s (84 k-points, 16 steps) on 16 vCPUs (AMD EPYC), summing to 55 s.", "PBEsol+U single point with band energies, 2 runs (8 atoms, 264 k-points, spin-polarised): 13 s (bands at 61 k-points) and 17 s (bands at 228 k-points) on 16 vCPUs (AMD EPYC).", "PBEsol+U DFPT Γ-point phonons, permittivity and Born charges with their ground state (8 atoms, 80 k-points, spin-polarised): 3.9 min on 16 vCPUs (AMD EPYC).", "Together these used 8.4 vCPU-hours."]}}